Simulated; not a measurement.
{"formula": "Rb3Y2PuO6", "space_group": "C2/m", "property": "relaxed structure and formation energy", "method": {"name": "r²SCAN", "program": "dft", "known_error": "On compounds of Pa to Cm in our tests, with or without rVV10, it missed over 50 measured formation enthalpies by 0.07 to 0.08 eV per atom and 147 volumes by 2.2% on average."}, "notes": ["A learned potential took the relaxation's first steps, and DFT finished it. No distortion of lower symmetry was looked for, except any that an order of spins or orbitals brings, so the crystal may be unstable against one.", "The values with spin–orbit coupling rest on a further run, with no atom moved and the spins started along c. All the others leave it out. With Pa to Cm we haven't tested the coupling's effect on the formation energy against measurement, and it can differ much between functionals and between programs.", "The hull is built from a list of measured and predicted phases of these elements, in the same method. Most of those were relaxed by a learned potential and then loosely by DFT, which in a few left the potential's cell as it was.", "In our tests the cohesive energies of 22 transition metals missed by 0.4 eV per atom on average, and a compound carries its elements' errors in proportion.", "In our tests the cohesive energies of Th to Cm missed by up to 1 eV per atom.", "The density takes Pu's mass number as 244.", "A label such as Rb1 counts that element's sites, in the structure's order.", "The formation energy is relative to bcc Rb, hcp Y (ferromagnetic in r²SCAN, unlike the real metal; the moments lower that metal by about 40 meV per Y atom), distorted δ-Pu (not its usual form, antiferromagnetic in r²SCAN, unlike the real metal) and O₂ molecules.", "Our list of phases has no other structure of this formula, so none was compared.", "A partly filled 5f shell has several states in r²SCAN, and a calculation can end in one that is up to 0.1 eV per atom above the lowest, with another gap and another ranking of the magnetic orders.", "The moments on plutonium are the spins alone, without the orbital moment, which opposes the spin and is usually as large or larger. The real moments on plutonium, and their order, may be quite different, or they may vanish. With five 5f electrons plutonium's real moment is about 1 μB at most, and with six it is zero, so a larger spin here doesn't mean a larger real moment.", "Plutonium has no stable isotope, so this crystal is radioactive.", "Its gap is called direct or indirect in the zone of the magnetic cell, which is twice as large as the crystal's primitive cell and folds its bands. r²SCAN puts the filled 5f levels of plutonium too high and the empty ones too low, so the real gap may be much wider than r²SCAN's, as it was by 1.5 to 2 eV in our tests of three dioxides.", "With spin–orbit coupling a gap in r²SCAN is usually too narrow, so it needn't be nearer the real one than the gap without.", "r²SCAN can choose the wrong magnetic order, or give one to a crystal that really has none."], "values": {"formation_energy_eV_per_atom": -2.858, "energy_above_hull_meV_per_atom": 11, "cohesive_energy_eV_per_atom": 5.42, "band_gap_eV": 0.95, "gap_is_direct": false, "least_direct_gap_eV": 0.97, "density_g_per_cm3": 6.1, "volume_Å3_per_atom": 17.55, "magnetic_order": "antiferromagnetic", "kind_of_order_is_decided_in_this_method": true, "net_moment_μB_per_formula_unit": 0.0, "formation_energy_with_spin_orbit_eV_per_atom": -2.853, "band_gap_with_spin_orbit_eV": 0.66, "dimensions_of_bonding": 3, "is_polar": false, "nearest_neighbours_Å": {"Y–O": 2.31, "Pu–O": 2.38, "Rb–O": 2.89}, "neighbours": {"Rb1": "6 O (2 at 2.89 and 4 at 2.95 Å)", "Rb2": "6 O (2 at 2.89, 2 at 2.94 and 2 at 2.95 Å)", "Y": "6 O (2 at 2.31, 2 at 2.32 and 2 at 2.33 Å) [YO₆ octahedron, angles 81 to 98°]", "Pu": "6 O (2 at 2.38 and 4 at 2.39 Å) [PuO₆ octahedron, angles 81 to 99°]", "O1": "2 Y at 2.33 Å, 1 Pu at 2.38 Å and 3 Rb (1 at 2.89 and 2 at 2.95 Å)", "O2": "2 Y at 2.31 and 2.32 Å, 1 Pu at 2.39 Å and 3 Rb (1 at 2.89, 1 at 2.94 and 1 at 2.95 Å)"}, "shortest_distances_of_other_pairs_Å": {"Y–Y": 3.52, "Rb–Rb": 3.52, "Y–Pu": 3.53, "Rb–Y": 3.84, "Rb–Pu": 3.84}, "lowest_mixture_of_other_formulas": [{"formula": "RbYO2", "space_group": "P6_3/mmc", "share_of_atoms": 0.667, "formation_energy_eV_per_atom": -2.957, "structure_is_by_analogy": true}, {"formula": "Pu13O24", "space_group": "P1", "share_of_atoms": 0.206, "formation_energy_eV_per_atom": -3.567, "structure_is_by_analogy": true}, {"formula": "Rb2PuO3", "space_group": "C2/m", "share_of_atoms": 0.067, "formation_energy_eV_per_atom": -2.475, "structure_is_by_analogy": true}, {"formula": "Rb", "share_of_atoms": 0.061}], "energy_above_that_mixture_meV_per_atom": 11}, "structure": {"cell": {"a": 6.098, "b": 10.614, "c": 6.816, "beta": 107.31}, "sites": [["Rb", "2a", 0, 0, 0], ["Rb", "4g", 0, 0.3331, 0], ["Y", "4h", 0, 0.1671, 0.5], ["Pu", "2d", 0, 0.5, 0.5], ["O", "4i", 0.2178, 0, 0.6766], ["O", "8j", 0.2291, 0.3287, 0.6772]], "relaxed_in": "r²SCAN", "before_relaxation": {"source": "a calculated one from the Alexandria database", "space_group": "C2/m", "cell": {"a": 6.156, "b": 10.662, "c": 6.878, "beta": 107.36}, "sites": [["Rb", "2a", 0, 0, 0], ["Rb", "4g", 0, 0.3325, 0], ["Y", "4h", 0, 0.1666, 0.5], ["Pu", "2d", 0, 0.5, 0.5], ["O", "4i", 0.2207, 0, 0.6765], ["O", "8j", 0.2279, 0.331, 0.6765]]}}, "notes_on_the_results": {"notes": ["Through its 6 O, Y shares edges with 3 Y and 3 Pu. Through its 6 O, Pu shares edges with 6 Y. That count leaves out Rb."]}, "run_times": {"relaxation_and_ground_state": ["The learned potential PET-OMat, first guess at the structure, which DFT may not use (12 atoms): 7 s on 4 vCPUs (AMD EPYC).", "r²SCAN single point, 9 runs (spin-polarised): from 20 s (12 atoms, 30 k-points, light settings) to 51 s (24 atoms, 20 k-points, light settings) on 4 vCPUs (Intel Xeon), summing to 4.8 min.", "r²SCAN single point, 4 runs (spin-polarised): from 12 s (24 atoms, 18 k-points, light settings) to 45 s (12 atoms, 180 k-points) on 16 vCPUs, summing to 97 s.", "r²SCAN relaxation (12 atoms, 100 k-points, spin-polarised, 8 steps): 62 s on 16 vCPUs (Intel Xeon).", "r²SCAN single point with band energies, 3 runs (24 atoms, spin-polarised): from 25 s (32 k-points, bands at 12 k-points) to 2.2 min (90 k-points, bands at 127 k-points) on 16 vCPUs (Intel Xeon), summing to 3.6 min.", "r²SCAN+SOC single point with band energies, 2 runs (24 atoms, 32 k-points): 6.3 min (bands at 12 k-points) and 8.3 min (with a search for the band edges over many further k-points) on 16 vCPUs.", "Together these used 5.9 vCPU-hours."]}}